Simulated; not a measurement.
{"formula": "MoRhP", "space_group": "P-62m", "property": "optical response and colour of a metal", "method": {"name": "r²SCAN", "program": "dft", "known_error": "In our tests on 21 metals, its reflectance near 633 nm missed the measured one by 4 percentage points in the median, but by 19 to 28 in copper, TiN and AuAl₂, and in an earlier test by 38 in VN."}, "notes": ["The spectrum is that of independent particles, without local fields or spin–orbit coupling. The free electrons' damping isn't calculated, but taken as 0.1 eV. The transitions between bands are smeared by 0.1 eV, and their lifetimes, which would smooth peaks and dips, are left out.", "A reflectance is a flat surface's at normal incidence, and the colour is that of its mirror reflection in daylight. They and ε are means over polarisations. The film is free-standing and has that mean ε, and the sunlight is AM1.5G. The sphere is far smaller than the wavelength, and a value for a range is a mean over photon energy. The dip is the lowest clear local minimum from 390 to 750 nm, and its place is only rough.", "The lowest plasmon is taken as the first energy at which ε₁ rises through zero with an ε₂ under 2, or under 5 if that zero is sharp. The strongest peak of energy loss can lie far higher. Over 8 eV ε₁ often grazes zero, so the plasmon can be many eV wide, and another zero could have counted. Its energy hasn't been tested against measurement."], "caution": "The crystal's structure or ground state is in some doubt; see the notes after the results.", "values": {"unscreened_plasma_energy_of_free_electrons_eV": 2.09, "least_unscreened_plasma_energy_over_polarisations_eV": 2.01, "polarisation_of_plasmon_and_onset": "along c", "lowest_plasmon_eV": 23.58, "interband_onset_eV": null, "reflectance_percent": {"450 nm": 49, "550 nm": 47, "633 nm": 58, "650 nm": 60}, "permittivity_at_633_nm": {"ε1": -1.7, "ε2": 26}, "dip_in_reflectance": {"wavelength_nm": 550, "reflectance_percent": 47}, "interband_ε2": {"0.5 eV": 29, "0.75 eV": 44, "1 eV": 40, "1.25 eV": 37, "1.5 eV": 31, "2 eV": 23, "3 eV": 17, "5 eV": 12}, "plasmonic_quality_−ε1/ε2_at_633_nm": 0.06, "colour_CIELAB": {"L*": 76, "a*": 5, "b*": 0, "C*": 5}, "sunlight_absorbed_by_an_opaque_piece_percent": 44, "daylight_through_a_10_nm_film_percent": 22, "width_of_hyperbolic_range_eV": 0.0, "absorption_of_a_small_sphere_in_water_um2_per_um3": {"400 to 700 nm": 10, "700 to 1350 nm": 3.1}, "mean_interband_ε2_from_800_to_2500_nm": 38}, "structure": {"cell": {"a": 6.017, "c": 3.903}, "sites": [["Mo", "3f", 0.3997, 0, 0], ["Rh", "3g", 0.7354, 0, 0.5], ["P", "1a", 0, 0, 0], ["P", "2d", "1/3", "2/3", 0.5]], "relaxed_in": "r²SCAN", "starting_structure": "a calculated one from the Alexandria database"}, "ground_state": {"method": "r²SCAN", "program": "dft", "energy_above_hull_meV_per_atom": 37, "magnetic_order": "none"}, "notes_on_the_results": {"notes": ["The free electrons' plasma energy is 2.09 eV (2.0 across c and 2.2 along c). The plasmon is given for light polarised along c, where the crystal conducts best. That polarisation's ε₁ first rises through zero at 0.26 eV, but with an ε₂ of 41 that is too damped to count as a plasmon. The lowest zero that is sharp, or has little loss, is the plasmon at 23.58 eV.", "Up to 8 eV, the mean ε₂ of the transitions between bands has a local peak of 44 at 0.8 eV. For light polarised along c, the ε₂ of the transitions between bands is already over 1 at 0.3 eV, the lowest energy that is looked at, so no onset is given. A clear window, in which it stays under 1 just above the plasmon, is looked for only where the plasmon lies under 5 eV.", "At 633 nm, by axis, ε is −2.7 + 30i across c and 0.41 + 18i along c. Depending on the polarisation, it reflects 62% across c and 51% along c, a contrast of 10 points by the unrounded values.", "The absorption of a small sphere of it in water has no strong, clear peak between 0.5 and 5 eV, but rises to 43 μm² per μm³ by 5 eV. The sphere's plasmon needs ε₁ near −3.5 and a small ε₂.", "From 5.43 eV to 7.85 eV, ε₁ is negative for one polarisation and positive for another, and that is the widest of several such stretches. But to count as hyperbolic it has to be larger in size than ε₂ in both, and no such range is 0.05 eV wide. Within that stretch it comes nearest at 5.76 eV, where ε is −2.8 + 9.2i across c and 1.8 + 7.9i along c.", "The remaining notes are on the crystal's structure and ground state.", "Another structure of this formula, one from the Materials Project in space group Pnma, lies 21 meV per atom below the crystal."]}, "run_times": {"this_property": ["r²SCAN single point with independent-particle optics (9 atoms, 539 k-points, 125 bands, k·p interpolation between the k-points): 1.7 min on 4 vCPUs (Intel Xeon)."]}}